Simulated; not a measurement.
{"formula": "AlCr2VS6", "space_group": "R3", "property": "band gap", "method": {"name": "HSE06, without phonons or spin–orbit coupling", "program": "dft", "known_error": "In our tests on 44 magnetic insulators of 3d metals, HSE06 missed the measured gap, mostly an edge of absorption, by 0.7 eV on average, and was usually too wide."}, "notes": ["The least direct gap is taken within one spin.", "HSE06 can open a false gap in a magnetic chalcogenide, pnictide or intermetallic compound of V, Cr, Fe, Co or Ni that is really a metal, or make a real gap far too wide: in one of our tests three times the measured one.", "Coordinates of k are in the reciprocal axes of the conventional cell.", "The remaining notes are on the crystal's structure and ground state.", "r²SCAN can choose the wrong magnetic order, or give one to a crystal that really has none."], "structure": {"cell": {"a": 6.058, "c": 16.298}, "sites": [["Al", "3a", 0, 0, 0], ["Cr", "3a", 0, 0, 0.1912], ["Cr", "3a", 0, 0, 0.6919], ["V", "3a", 0, 0, 0.5028], ["S", "9b", 0.0008, 0.6916, 0.0952], ["S", "9b", 0.0215, 0.3548, 0.2632]], "relaxed_in": "r²SCAN", "starting_structure": "a calculated one from the Alexandria database"}, "values": {"band_gap_eV": 1.52, "gap_type": "indirect", "valence_top_at": "Γ", "conduction_bottom_at": "zone-boundary point k = (0, 0.5, 1)", "least_direct_gap_eV": 1.77, "least_direct_gap_at": "Γ"}, "ground_state": {"method": "r²SCAN", "program": "dft", "energy_above_hull_meV_per_atom": 49, "band_gap_eV": 0.61, "magnetic_order": "ferromagnetic"}, "notes_on_the_results": {"notes": ["Both edges belong to the majority spin."]}, "run_times": {"this_property": ["HSE06 single point with band energies (10 atoms, 50 k-points, bands at 6 k-points, spin-polarised): 47 s on 16 vCPUs (AMD EPYC)."]}}